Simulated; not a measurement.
{"formula": "Sr2Pd3PtBi4", "space_group": "P-4m2", "property": "orbital make-up of the electronic states", "method": {"name": "r²SCAN+rVV10, with Löwdin's projections of the states", "program": "our DFT code", "known_error": "In our tests on 61 crystals, our DFT code and VASP agreed within 0.05 eV on a centre and 1 point on a share nine times in ten, but another choice of orbitals often changes a share by 10 to 60% of itself, and typically moves a centre by 0.1 eV, or by 0.3 for an early metal's d and 0.7 for a metal's p."}, "notes": ["Our DFT code projects the states on free atoms' orbitals, made orthogonal by Löwdin's method, and our own script averages over energy, so counts and shares are approximate.", "A shell's centre is the mean energy of the middle 80% of its filled states, over all its element's atoms, and its marks are the means around their 10% and 90% points. Its count includes its share of the bonds, so a formally empty shell has one too.", "Energies are from the Fermi level, and states are counted down to −12 eV, or −17 for Bi 6s and Bi 6p. A shell may have gaps between its marks, so its centre is a mean and needn't be a level. Weight in a distant band can pull a mark far out, and the centre too.", "Densities of states are of both spins, and are converged to about 5%, except beside narrow peaks and in dips. Those at the Fermi level are averaged over about 0.1 eV, so beside a steep edge they take in its tail.", "The rest of the states lies in shells that aren't named, such as most elements' outer s, or in no orbital, as between the atoms. Most metals' empty p shells aren't projected on, so their neighbours' counts and shares take in part of that weight.", "The empty d shell of Sr is projected on for the shares, and not for the counts.", "The d shell of Sr is wide enough to take in part of the neighbours' states, so its weight at the Fermi level can be too high.", "These states are calculated without spin–orbit coupling, which would split Bi 6p and Pt 5d."], "values": {"filled_shells": {"Pd 4d": {"electrons_per_atom": 9.4, "centre_eV": -3.09, "lower_mark_eV": -4.4, "upper_mark_eV": -1.7}, "Pt 5d": {"electrons_per_atom": 9.2, "centre_eV": -3.07, "lower_mark_eV": -4.5, "upper_mark_eV": -1.4}, "Bi 6s": {"electrons_per_atom": 1.8, "centre_eV": -11.28, "lower_mark_eV": -12.3, "upper_mark_eV": -5.3}, "Bi 6p": {"electrons_per_atom": 3.6, "centre_eV": -3.2, "lower_mark_eV": -5.3, "upper_mark_eV": -0.6}}, "states_at_the_fermi_level_per_eV_per_atom": 0.45, "mean_states_per_eV_per_atom_in_ranges_from_the_fermi_level": {"−1.5 to 0 eV": 0.57, "−0.3 to 0 eV": 0.49, "0 to 0.3 eV": 0.41, "0 to 1.5 eV": 0.35}, "shares_at_the_fermi_level_percent": {"Bi 6p": 45, "Pd 4d": 18, "Sr 4d": 17, "Pt 5d": 8, "Bi 6s": 4, "the rest": 8}, "states_at_the_fermi_level_per_eV_per_atom_of_its_element": {"Sr 4d": 0.38, "Pd 4d": 0.27, "Pt 5d": 0.38, "Bi 6s": 0.048, "Bi 6p": 0.5}}, "structure": {"cell": {"a": 4.84, "c": 10.754}, "sites": [["Sr", "2g", 0, 0.5, 0.2355], ["Pd", "1a", 0, 0, 0], ["Pd", "2g", 0, 0.5, 0.6277], ["Pt", "1b", 0.5, 0.5, 0], ["Bi", "1c", 0.5, 0.5, 0.5], ["Bi", "1d", 0, 0, 0.5], ["Bi", "2g", 0, 0.5, 0.8766]], "relaxed_in": "r²SCAN+rVV10", "starting_structure": "a calculated one from the Alexandria database"}, "ground_state": {"method": "r²SCAN+rVV10", "program": "our DFT code", "energy_above_hull_meV_per_atom": 22, "magnetic_order": "none"}, "notes_on_the_results": {"notes": ["Within 1.5 eV of the Fermi level the density of states, per eV and atom and averaged over about 0.1 eV, is highest (0.71) at −1.30 eV. Within 1.5 eV of the Fermi level it is lowest (0.24) at the upper end of that range."]}, "run_times": {"this_property": ["Our DFT code, r²SCAN+rVV10 single point with density of states, 2 runs (10 atoms, 256 k-points, 1,176-point k-mesh for the density of states): 46 to 47 s each on 16 vCPUs (AMD EPYC).", "Of these, the runs added for the analysis of the shells (methods run: r²SCAN+rVV10) used 12 vCPU-minutes.", "Of these, the runs added for the analysis of the Fermi level (methods run: r²SCAN+rVV10) used 13 vCPU-minutes.", "A calculation may also rest on runs that weren't added for it."]}}